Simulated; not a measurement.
{"formula": "Ba2AlTiTe5", "space_group": "Cmc2_1", "property": "band gap", "method": {"name": "HSE06, without phonons or spin–orbit coupling, but for the values that name the coupling", "program": "dft", "known_error": "In our tests on 44 magnetic insulators of 3d metals, HSE06 missed the measured gap, mostly an edge of absorption, by 0.7 eV on average, and was usually too wide."}, "notes": ["HSE06 can hold up moments and open a false gap in a compound that is really a metal, as many with one d electron or a mixed valence are.", "That is with the moments along c, and is only an estimate, since a magnet's band edges may be other states in the two methods.", "The remaining notes are on the crystal's structure and ground state.", "r²SCAN+rVV10 can choose the wrong magnetic order, or give one to a crystal that really has none."], "caution": "The crystal's structure or ground state is in some doubt; see the notes after the results.", "values": {"band_gap_eV": 1.7, "gap_type": "direct", "valence_top_at": "Γ", "conduction_bottom_at": "Γ", "least_direct_gap_eV": 1.7, "band_gap_with_spin_orbit_eV": 1.69}, "structure": {"cell": {"a": 4.408, "b": 19.796, "c": 13.879}, "sites": [["Ba", "4a", 0, 0.1234, 0], ["Ba", "4a", 0, 0.1317, 0.3783], ["Al", "4a", 0, 0.4353, 0.2586], ["Ti", "4a", 0, 0.209, 0.6674], ["Te", "4a", 0, 0.0531, 0.6499], ["Te", "4a", 0, 0.2952, 0.0389], ["Te", "4a", 0, 0.3073, 0.3113], ["Te", "4a", 0, 0.3462, 0.6866], ["Te", "4a", 0, 0.5005, 0.4182]], "relaxed_in": "r²SCAN+rVV10", "starting_structure": "a calculated one from the Alexandria database"}, "ground_state": {"method": "r²SCAN+rVV10", "program": "dft", "energy_above_hull_meV_per_atom": 35, "band_gap_eV": 0.73, "band_gap_with_spin_orbit_eV": 0.72, "magnetic_order": "ferromagnetic", "kind_of_order_is_decided_in_this_method": false}, "notes_on_the_results": {"notes": ["Both edges belong to the majority spin.", "The gap with spin–orbit coupling is HSE06's, less the 0.01 eV that the coupling takes from the gap in r²SCAN+rVV10 on this structure.", "The remaining notes are on the crystal's structure and ground state.", "The magnetic order is undecided, since the lowest states are too close to rank with confidence."]}, "run_times": {"this_property": ["HSE06 single point with band energies (18 atoms, 20 k-points, bands at 7 k-points, spin-polarised): 1.9 min on 32 vCPUs (AMD EPYC)."]}}